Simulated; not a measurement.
{"formula": "CsIn7S9", "space_group": "Pmmn", "property": "lattice thermal conductivity", "of": {"temperature_K": 300}, "method": {"name": "the phonons' Boltzmann equation with three-phonon, four-phonon and isotope scattering, and wave-like tunnelling between branches, on forces from r²SCAN+rVV10", "program": "The DFT code, phono3py 4.13 and FourPhonon 1.3, with our own scripts for the force constants", "known_error": "In our test of r²SCAN near 300 K on 44 crystals that are bonded in three dimensions, it lay typically 13% above single crystals' measured values and 50% above polycrystals', and one in ten was off by a factor of 2."}, "notes": ["The crystal is taken as perfectly ordered, and any mixing of its elements on one kind of site, as in a solid solution, would usually lower the conductivity, and greatly if their masses differ widely.", "The conductivity is a mean over directions, for the perfect lattice as it is at 0 K, whether or not that survives to this temperature.", "The force constants were fitted to the forces in 44 randomly displaced supercells, with Born charges found by perturbation theory with r²SCAN.", "The strongest bonds set the cubic forces' share, which says little of a loosely held atom.", "The carriers' medians are weighted by the heat that each mode carries, and that of the free path needn't be the product of the other two. These medians follow whichever modes still carry the heat, so more scattering can raise them.", "The carriers' speed along a direction is only its part that way, and the figures that name no direction are of the mean.", "Branches are counted from the lowest at each wavevector.", "The phonons' mesh has 165 wavevectors, and a listed mode's share of the heat is that of all its equivalent wavevectors together. The modes nearest Γ also stand for the longer waves that the mesh misses, so their shares, and those of the lowest frequencies, depend on the mesh. The four-phonon rates are sampled at random, so the lifetime and share of a mode that is scattered mostly that way can be far off.", "Tunnelling between branches is in the conductivity, and is left out of the shares of the heat and of the medians.", "An element's sites are numbered in the order in which the structure lists them.", "Wavevectors q are in the reciprocal axes of the conventional cell.", "The remaining notes are on the crystal's structure and ground state.", "The gap in r²SCAN+rVV10 is typically 20 to 30% too narrow, by our tests."], "structure": {"origin_choice": 2, "cell": {"a": 3.924, "b": 24.737, "c": 9.008}, "sites": [["Cs", "2a", 0.25, 0.25, 0.121], ["In", "2b", 0.25, 0.75, 0.3461], ["In", "4e", 0.25, 0.0994, 0.4441], ["In", "4e", 0.25, 0.1185, 0.7453], ["In", "4e", 0.25, 0.5364, 0.8409], ["S", "2a", 0.25, 0.25, 0.4958], ["S", "4e", 0.25, 0.0061, 0.3301], ["S", "4e", 0.25, 0.0593, 0.9696], ["S", "4e", 0.25, 0.6324, 0.7115], ["S", "4e", 0.25, 0.6758, 0.1592]], "relaxed_in": "r²SCAN+rVV10", "starting_structure": "a calculated one from the Materials Cloud three-dimensional crystals database, as copied in the data set Massive Atomic Diversity"}, "values": {"conductivity_W_per_m_K": 1.2, "conductivity_by_axis_W_per_m_K": {"a": 2.1, "b": 0.57, "c": 0.92}, "isotopically_pure_conductivity_W_per_m_K": 1.2, "conductivity_in_100_nm_grains_W_per_m_K": 1.0, "conductivity_by_axis_within_one_100_nm_grain_W_per_m_K": {"a": 1.8, "b": 0.47, "c": 0.76}, "frequency_below_which_heat_is_carried_in_100_nm_grains_cm-1": {"50%": 49, "90%": 133}, "percent_of_heat_by_the_lowest_three_branches_in_100_nm_grains": 21, "lattice_thermal_diffusivity_mm2_per_s": 0.8, "isochoric_heat_capacity_MJ_per_m3_K": 1.49, "heat_carriers": {"median_free_path_nm": 8.9, "median_speed_km_per_s": 1.4, "median_lifetime_ps": 7.3, "percent_of_heat_capacity_that_carries_half_the_heat": 2.2}, "heat_carriers_along_the_best_direction": {"median_speed_km_per_s": 1.2, "median_lifetime_ps": 6.3, "percent_of_heat_capacity_that_carries_half_the_heat": 2.9}, "heat_carriers_along_the_worst_direction": {"median_speed_km_per_s": 0.93, "median_lifetime_ps": 13, "percent_of_heat_capacity_that_carries_half_the_heat": 0.29}, "frequency_below_which_heat_is_carried_cm-1": {"50%": 41, "90%": 125}, "percent_of_heat_by_frequency_cm-1": {"0 to 25": 22, "25 to 50": 36, "50 to 75": 16, "75 to 100": 10, "100 to 125": 6, "125 to 150": 3, "150 to 175": 0, "175 to 200": 1, "200 to 225": 2, "over 225": 4}, "percent_of_heat_by_branch": {"1": 10, "2": 8, "3": 9, "4": 4, "5": 3, "6": 6, "7 to 102": 59}, "modes_that_carry_the_most_heat": [{"branch": 7, "at": "q = (1/11, 0, 0)", "equivalent_wavevectors": 2, "frequency_cm-1": 33, "speed_km_per_s": 3.3, "lifetime_ps": 27, "percent_of_heat": 3.9}, {"branch": 3, "at": "q = (1/11, 1/3, 1/5)", "equivalent_wavevectors": 8, "frequency_cm-1": 26, "speed_km_per_s": 2.0, "lifetime_ps": 20, "percent_of_heat": 2.8}, {"branch": 6, "at": "q = (0, 1/3, 1/5)", "equivalent_wavevectors": 4, "frequency_cm-1": 31, "speed_km_per_s": 3.0, "lifetime_ps": 13, "percent_of_heat": 2.5}, {"branch": 7, "at": "q = (0, 0, 1/5)", "equivalent_wavevectors": 2, "frequency_cm-1": 29, "speed_km_per_s": 3.4, "lifetime_ps": 17, "percent_of_heat": 2.4}, {"branch": 1, "at": "q = (1/11, 0, 0)", "equivalent_wavevectors": 2, "frequency_cm-1": 13, "speed_km_per_s": 2.0, "lifetime_ps": 34, "percent_of_heat": 1.8}, {"branch": 3, "at": "q = (1/11, 0, 1/5)", "equivalent_wavevectors": 4, "frequency_cm-1": 25, "speed_km_per_s": 2.1, "lifetime_ps": 20, "percent_of_heat": 1.7}, {"branch": 1, "at": "q = (1/11, 1/3, 0)", "equivalent_wavevectors": 4, "frequency_cm-1": 15, "speed_km_per_s": 1.9, "lifetime_ps": 23, "percent_of_heat": 1.7}, {"branch": 2, "at": "q = (0, 1/3, 0)", "equivalent_wavevectors": 2, "frequency_cm-1": 9, "speed_km_per_s": 1.9, "lifetime_ps": 70, "percent_of_heat": 1.6}], "heat_capacity_weighted_anharmonic_linewidth_percent_of_frequency": 2.9, "cubic_forces_at_classical_thermal_displacements_percent_of_harmonic": 20, "four_phonon_percent_of_heat_carrying_phonons_scattering": 16, "tunnelling_percent_of_conductivity": 15}, "ground_state": {"method": "r²SCAN+rVV10", "program": "dft", "energy_above_hull_meV_per_atom": 0, "magnetic_order": "none"}, "notes_on_the_results": {"notes": ["The conductivity would be 23% higher without four-phonon scattering, and 1% lower in the relaxation-time approximation.", "Our own correction for the longest sound waves, which phono3py's mesh samples poorly, gives 10% of the conductivity.", "The grains' walls are taken to scatter every phonon. The conductivity in grains includes 0.18 W/(m K) of tunnelling, which was calculated again with the walls' scattering added to the modes' widths. The values by axis within one grain include tunnelling.", "Tunnelling isn't calculated again for the mean values without four-phonon scattering and with one isotope of each element, but is held at 0.18 W/(m K).", "By the fitted force constants, the lowest optical mode at Γ is 19 cm⁻¹, moving the atoms mostly along c, with 74% of its kinetic energy on In (30% on In4 and 22% on In3) and 24% on S; and the lowest mode of the waves that double the cell, at q = (0, 1/2, 0), is 11 cm⁻¹, moving the atoms mostly along c, with 67% of its kinetic energy on In (20% on In4 and 20% on In3) and 23% on S. Under 40 cm⁻¹ the fit can be off by tens of cm⁻¹, and can hide a weak instability. A mode can be low because its atoms are heavy, so these shares needn't show which atom is held most loosely.", "A separate calculation of its harmonic spectrum, by frozen waves, found no imaginary mode at its own wavevectors."]}, "run_times": {"this_property": ["Drawing of randomly displaced supercells: 3 s on 4 vCPUs (Intel Xeon).", "r²SCAN+rVV10 single point, 48 runs: from 29 s (102 atoms, 4 k-points) to 2.5 min (170 atoms, 6 k-points) on 16 vCPUs (Intel Xeon), summing to 44 min.", "r²SCAN DFPT permittivity and Born charges with their ground state (34 atoms, 20 k-points, further k-points of its own for the field's response): 1.9 min on 16 vCPUs (Intel Xeon).", "phono3py and FourPhonon, phonon Boltzmann transport with three-phonon scattering and randomly sampled four-phonon processes, after a fit of force constants to given forces (34 atoms, 165 three-phonon q-points): 8.8 min on 16 vCPUs (AMD EPYC).", "Together these used 15 vCPU-hours."]}}